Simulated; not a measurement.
{"formula": "Y3Al5O12", "space_group": "Ia-3d", "property": "a calculation that gave no result", "of": {"calculation": "a search for hops in a learned potential", "settings": {"ion": "O", "by": "interstitial"}}, "method": {"name": "a search for hops in a learned potential, for the crystal as relaxed in r²SCAN", "program": "UPET 0.3.1, and the DFT code"}, "notes": ["The remaining notes are on the crystal's structure and ground state.", "The gap in r²SCAN is typically 20 to 30% too narrow, by our tests."], "structure": {"cell": {"a": 12.01}, "sites": [["Y", "24c", 0.125, 0, 0.25], ["Al", "16a", 0, 0, 0], ["Al", "24d", 0.375, 0, 0.25], ["O", "96h", 0.0307, 0.0504, 0.6489]], "relaxed_in": "r²SCAN", "starting_structure": "a measured one from the Crystallography Open Database"}, "ground_state": {"method": "r²SCAN", "program": "dft", "energy_above_hull_meV_per_atom": 0, "magnetic_order": "none"}, "notes_on_the_results": {"notes": ["No barrier is given for interstitial O, since the search in the learned potential failed to reach the saddle of a hop that may decide the barrier, and a second search, in PET-OMat, gave no sound path either. So DFT had no sound path to calculate. The search ran in the learned potential PET-MAD, in a supercell of 80 atoms that repeats every 10.4 Å, with the crystal's lattice held. The interstitial's forms were then relaxed again in a cell of 320 atoms (17.0 Å), whose energies are given. The potential has no notion of charge. The interstitial can rest in several forms. Form A is at (0.27, 0.05, 0.15), with 1 Al at 1.95 Å, 2 Y at 2.23 Å and 1 O at 1.49 Å. Form B, which is 0.42 eV higher, is at (0.07, 0.16, 0.33), with 1 Al at 1.75 Å and 1 O at 1.43 Å. Halfway along, and roughly relaxed by the potential in the smaller cell, one hop whose saddle wasn't reached lies at 0.31 eV. The search broke down there, so that is no result. Its band had its highest image at 7.47 eV when given up, which is no result either. The search was then repeated with PET-OMat as the potential. As the potential relaxes them, without DFT, the hops that it followed to a saddle cross the crystal in all three directions at 0.92 eV, which fails a check and may be far off. That figure doesn't count as a value. Halfway along, and roughly relaxed by the potential in the smaller cell, one hop whose saddle wasn't reached lies at 0.50 eV. The search broke down there, so that is no result. Its band had its highest image at 14.48 eV when given up, which is no result either. Every barrier, place, length and energy here, but the perfect crystal's, comes from structures that the learned potential relaxed and DFT didn't. Fixed settings of the search for hops, unless a run says otherwise: BFGS relaxes the defect's forms to 0.015 eV/Å or for 150 steps, whichever comes first. A band starts with 5 to 9 images between its ends, and has springs of 1 eV/Å² and the improved tangent. FIRE moves it to 0.3 eV/Å or for 25 steps, and then, with its top image climbing and looser limits for the others, to 0.04 eV/Å or for 80 steps. A band that passes a resting place is split there. A top image that hasn't settled is then moved on its own, by BFGS. A hop is given up if its ends relax to other places, if over 0.12 eV/Å is left on its top image, or if an atom jumps over 2.2 Å between images. In a larger cell BFGS relaxes each form and saddle to 0.01 eV/Å or for 110 steps, with a saddle kept from moving along its band. Any band still running 120 minutes into the search is stopped, and so is any relaxation at 180 minutes. Within one search, any second potential only recalculates the energies, with no atom moved, and its figures aren't given here."]}, "run_times": {"this_calculation": ["The learned potential PET-MAD, relaxations and nudged elastic bands for an interstitial's hops (81 atoms, at least 2 paths, minima and saddles relaxed again with 321 atoms): 2.0 h on 16 vCPUs (Intel Xeon).", "The learned potential PET-OMat, relaxations and nudged elastic bands for an interstitial's hops (81 atoms, at least 8 paths, minima and saddles relaxed again with 321 atoms): 2.1 h on 16 vCPUs (Intel Xeon).", "Together these used 66 vCPU-hours."]}}